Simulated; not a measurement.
{"formula": "Na4IrO4", "space_group": "I4/m", "property": "Bader charges", "method": {"name": "r²SCAN, with Bader's analysis of the density", "program": "our DFT code", "known_error": "In our tests on over 100 crystals, our DFT code's and VASP's mean charges of an element differed by 0.01 e in the median, and by about 0.3 e at most, in perchlorates, where our DFT code's match a calculation with all the electrons."}, "notes": ["A Bader charge is not an oxidation state: in a salt it's usually smaller, and in an alloy it also counts how the atoms share the space.", "Our own script averages the atoms' charges, and gives any maximum of the density on a bond between two like atoms of a non-metal or metalloid to those atoms.", "The values leave out spin–orbit coupling.", "The remaining notes are on the crystal's structure and ground state.", "With spin–orbit coupling a gap in r²SCAN is usually too narrow, so it needn't be nearer the real one than the gap without.", "The magnetic orders were compared without spin–orbit coupling, which is strong on Ir, and can change which is lowest.", "r²SCAN can choose the wrong magnetic order, or give one to a crystal that really has none."], "caution": "The crystal's structure or ground state is in some doubt; see the notes after the results.", "values": {"mean_charges_e": {"Na": 0.86, "Ir": 1.29, "O": -1.19}, "mean_basin_volumes_Å3": {"Na": 8.3, "Ir": 22.1, "O": 15.8}}, "structure": {"cell": {"a": 7.105, "c": 4.703}, "sites": [["Na", "8h", 0.1966, 0.4085, 0], ["Ir", "2a", 0, 0, 0], ["O", "8h", 0.0846, 0.7441, 0]], "relaxed_in": "r²SCAN", "starting_structure": "a calculated one from the Materials Project"}, "ground_state": {"method": "r²SCAN", "program": "our DFT code", "energy_above_hull_meV_per_atom": 0, "magnetic_order": "antiferromagnetic"}, "notes_on_the_results": {"notes": ["The remaining notes are on the crystal's structure and ground state.", "Learned potentials relaxed some other structures of this formula and put them higher, and DFT didn't calculate them, so one may still be lower.", "Without a U, the gap in r²SCAN of a compound with moments on an open d shell can be several times too narrow."]}, "run_times": {"this_property": ["Our DFT code, r²SCAN single point with Bader charges (18 atoms, 160 k-points, spin-polarised): 9 s on 16 vCPUs (AMD EPYC)."]}}